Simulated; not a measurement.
{"formula": "CdTeO3", "space_group": "Pnma", "property": "the gap in a hybrid made for molecules, with unscreened exchange at long range", "method": {"name": "a long-range corrected hybrid, starting from the crystal as relaxed in r²SCAN", "program": "dft", "settings": {"hybrid": "LC-wPBE"}, "run_in": "LC-ωPBE", "as_run": ["The DFT code calculated the crystal as relaxed in r²SCAN, with no atom moved, in LC-ωPBE, which has no exact exchange at short range and 100% at long range, on PBE."], "in_general": "CAM-B3LYP (Yanai et al., 2004) and LC-ωPBE (Vydrov and Scuseria, 2006) lack a crystal's screening. Spin–orbit coupling and zero-point motion are left out. Allowing for those, in our tests CAM-B3LYP's gaps were 1 to 3 eV too wide in semiconductors and main-group oxides, and LC-ωPBE's 4 to 5, reaching 5 and 7 with partly filled d shells. CAM-B3LYP was within about 1 eV in alkali halides and alkaline-earth fluorides. The DFT code gives the levels and the moments. Our own scripts find the band edges, taking levels between the k-mesh's points from a like hybrid of shorter range."}, "notes": ["The DFT code calculated the crystal as relaxed in r²SCAN, with no atom moved, in LC-ωPBE, which has no exact exchange at short range and 100% at long range, on PBE."], "structure": {"cell": {"a": 7.493, "b": 14.566, "c": 11.082}, "sites": [["Cd", "8d", 0.0346, 0.0008, 0.2331], ["Cd", "8d", 0.216, 0.1327, 0.9781], ["Te", "4c", 0.1935, 0.25, 0.2311], ["Te", "4c", 0.4218, 0.25, 0.7304], ["Te", "8d", 0.1947, 0.085, 0.5008], ["O", "4c", 0.1543, 0.25, 0.8522], ["O", "4c", 0.3479, 0.25, 0.0971], ["O", "8d", 0.0195, 0.6501, 0.3327], ["O", "8d", 0.0569, 0.1519, 0.1712], ["O", "8d", 0.083, 0.5965, 0.0772], ["O", "8d", 0.1358, 0.5207, 0.5915], ["O", "8d", 0.2338, 0.5085, 0.8685]], "relaxed_in": "r²SCAN", "starting_structure": "a measured one from the Crystallography Open Database"}, "values": {"band_gap_by_LC-ωPBE_in_eV": 8.94}, "notes_on_the_results": {"notes": ["Band gap (LC-ωPBE): 8.94 eV, indirect, from Γ to a point near k = (0.29, 0, 0). At their nearest, the two edges' k-points lie 0.24 Å⁻¹ apart. The least direct gap is 9.05 eV, at Γ. r²SCAN's own gap is 3.07 eV, and its least direct gap is 3.16 eV. Here k is in the reciprocal axes of the conventional cell."]}, "run_times": {"this_calculation": ["LC-ωPBE single point (80 atoms, 4 k-points): 5.1 min on 32 vCPUs (AMD EPYC).", "The DFT code, double-range-separated hybrid single point with band energies (80 atoms, 4 k-points, bands at 3 k-points): 85 min on 32 vCPUs (AMD EPYC).", "Together these used 48 vCPU-hours."]}}